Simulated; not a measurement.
{"conductor": "Au (fcc)", "space_group": "Fm-3m (225)", "shape": "a free-standing (100) film", "atoms_in_the_bare_cut's_repeat": "Au15", "nominal_thickness_nm_at_r²SCAN's_lattice": 3.1, "series": ["The (100) films of Au (fcc)", "Conductors' bare films of about 3 nm in thickness"], "about": "The ballistic conductance counts the channels that are open along the current, with the atoms at rest. It's the most that this perfect periodic structure could pass, with ideal contacts, and isn't a resistivity: a real line conducts far less once it's longer than a mean free path, and roughness can scatter its surface's states most.", "method": "Plane-wave PAW DFT in VASP, in r²SCAN, PBEsol, RPBE and PBEsol+SOC, at 450 eV, with the datasets Au, about 15 Å of vacuum and no dipole correction. The structure is r²SCAN's, and in PBEsol and RPBE it's scaled evenly to that method's own bulk volume, without being relaxed again. PBEsol+SOC adds spin–orbit coupling to PBEsol's converged potential, without further self-consistency. The self-consistent run, which gives the work function, has a Gaussian smearing of 0.06 eV, and k-points that span 96 Å or more. In its fixed potential we took the bands and their slopes at 136 k-points in r²SCAN. Our own script then continued each level linearly across its cell of that mesh, found the chemical potential at 300 K, and averaged the number of open channels over the electrons' energies. The bulk's values are calculated likewise, along the same direction. The nominal thickness is that of a layer that holds the conductor's atoms at the bulk's mean volume for an atom. The excess energy is at 0 K, over as much of the bulk crystal as its atoms make. 1 fΩ m² is 10⁻¹⁵ Ω m², and one quantum is 77.5 µS.", "structure_found_by": "It's a flat cut through the crystal. It keeps r²SCAN's bulk lattice along its plane, in the shortest repeat. PBEsol relaxed all its atoms, both as cut and from a shaken start with no symmetry. The shaken one ended no lower, to within 6 meV, so r²SCAN then relaxed the other. Longer repeats and other packings weren't searched, so it needn't be the lowest form, and a real film might reconstruct or break up. r²SCAN's relaxation has 0.1 eV of smearing, and k-points that span 40 Å or more. With those it also tried a start with parallel moments and one with mixed signs. No moment of 0.1 μB stayed that lowers the cell by 3 meV, so the final runs start with no spin.", "tests": "Our sums gave free electrons' exact conductance within 1% in one, two and three dimensions, but they can miscount at a node or a small gap, usually upwards, unless the mesh there is very fine. Several metals' bulk conductances are within about 1% of those that a second code, our DFT code, gave by another method, and CoSi's and CuAl2's within 3%. A finer mesh moved most tested bulks' by at most about 1%. In seven films, of Cu, Ru, Mo, NiAl, MoP, CoSi and NbAs, a cutoff of 600 eV, 5 Å more vacuum, denser k-points or a finer mesh for the bands moved r²SCAN's conductance by at most 1.1%, its excess energy by 0.4% and its work function by 0.03 eV (0.7%). ", "lab_check": "The conductance hasn't been checked against measurements. The work functions missed our check, on 24 clean faces of ten elements, in films of 1.5 nm or more, against Derry, Kern and Worth's recommended values (as arXiv:1902.07811 quotes them). On average r²SCAN's were 0.28 eV (5.9%) off, PBEsol's 0.20 eV (4.2%) and RPBE's 0.41 eV (8.7%), mostly too low, where our mark was 5%. Their changes between faces were 38 to 43% off, against a mark of 35%, though about 89% had the right sign.", "results": {"r²SCAN": {"ballistic_conductance_along": {"[011]": {"in_quanta_of_2e2_over_h_per_nm_of_width": 35.2, "per_area_of_the_cross_section_per_fOhm_m2": 0.882, "the_bulk's_per_fOhm_m2": 0.902, "over_the_bulk's": 0.977, "quanta_with_the_chemical_potential_shifted_by_eV": {"-0.2": 34.3, "-0.1": 34.9, "+0.1": 35.1, "+0.2": 35.1}, "conductivity_over_the_bulk's_if_all_states_had_one_lifetime": 0.926}, "[001]": {"in_quanta_of_2e2_over_h_per_nm_of_width": 33.2, "per_area_of_the_cross_section_per_fOhm_m2": 0.831, "the_bulk's_per_fOhm_m2": 0.867, "over_the_bulk's": 0.958, "quanta_with_the_chemical_potential_shifted_by_eV": {"-0.2": 32.5, "-0.1": 33.0, "+0.1": 33.1, "+0.2": 33.4}, "conductivity_over_the_bulk's_if_all_states_had_one_lifetime": 0.926}}, "density_of_states_at_the_chemical_potential_per_eV_and_atom_of_the_conductor": 0.275, "the_bulk's_density_of_states": 0.27, "work_function_eV": 5.1, "excess_energy_eV_per_atom": 0.074, "excess_energy_per_nominal_surface_J_m2": 1.04}, "PBEsol": {"lengths_scaled_by": 0.9891, "ballistic_conductance_along": {"[011]": {"in_quanta_of_2e2_over_h_per_nm_of_width": 34.6, "per_area_of_the_cross_section_per_fOhm_m2": 0.877, "the_bulk's_per_fOhm_m2": 0.918, "over_the_bulk's": 0.955, "quanta_with_the_chemical_potential_shifted_by_eV": {"-0.2": 34.5, "-0.1": 34.5, "+0.1": 35.4, "+0.2": 36.2}, "conductivity_over_the_bulk's_if_all_states_had_one_lifetime": 0.912}, "[001]": {"in_quanta_of_2e2_over_h_per_nm_of_width": 32.8, "per_area_of_the_cross_section_per_fOhm_m2": 0.83, "the_bulk's_per_fOhm_m2": 0.883, "over_the_bulk's": 0.94, "quanta_with_the_chemical_potential_shifted_by_eV": {"-0.2": 32.4, "-0.1": 32.5, "+0.1": 33.8, "+0.2": 34.5}, "conductivity_over_the_bulk's_if_all_states_had_one_lifetime": 0.912}}, "density_of_states_at_the_chemical_potential_per_eV_and_atom_of_the_conductor": 0.277, "the_bulk's_density_of_states": 0.284, "work_function_eV": 5.19, "excess_energy_eV_per_atom": 0.081, "excess_energy_per_nominal_surface_J_m2": 1.17}, "RPBE": {"lengths_scaled_by": 1.0173, "ballistic_conductance_along": {"[011]": {"in_quanta_of_2e2_over_h_per_nm_of_width": 34.9, "per_area_of_the_cross_section_per_fOhm_m2": 0.859, "the_bulk's_per_fOhm_m2": 0.873, "over_the_bulk's": 0.985, "quanta_with_the_chemical_potential_shifted_by_eV": {"-0.2": 34.1, "-0.1": 34.5, "+0.1": 34.6, "+0.2": 34.8}, "conductivity_over_the_bulk's_if_all_states_had_one_lifetime": 0.949}, "[001]": {"in_quanta_of_2e2_over_h_per_nm_of_width": 33.3, "per_area_of_the_cross_section_per_fOhm_m2": 0.819, "the_bulk's_per_fOhm_m2": 0.839, "over_the_bulk's": 0.977, "quanta_with_the_chemical_potential_shifted_by_eV": {"-0.2": 32.4, "-0.1": 32.9, "+0.1": 33.0, "+0.2": 33.3}, "conductivity_over_the_bulk's_if_all_states_had_one_lifetime": 0.949}}, "density_of_states_at_the_chemical_potential_per_eV_and_atom_of_the_conductor": 0.302, "the_bulk's_density_of_states": 0.295, "work_function_eV": 4.89, "excess_energy_eV_per_atom": 0.048, "excess_energy_per_nominal_surface_J_m2": 0.65}, "PBEsol+SOC": {"lengths_scaled_by": 0.9891, "ballistic_conductance_along": {"[011]": {"in_quanta_of_2e2_over_h_per_nm_of_width": 34.8, "per_area_of_the_cross_section_per_fOhm_m2": 0.881, "the_bulk's_per_fOhm_m2": 0.917, "over_the_bulk's": 0.961, "quanta_with_the_chemical_potential_shifted_by_eV": {"-0.2": 33.8, "-0.1": 34.1, "+0.1": 35.5, "+0.2": 36.4}, "conductivity_over_the_bulk's_if_all_states_had_one_lifetime": 0.91}, "[001]": {"in_quanta_of_2e2_over_h_per_nm_of_width": 32.8, "per_area_of_the_cross_section_per_fOhm_m2": 0.831, "the_bulk's_per_fOhm_m2": 0.883, "over_the_bulk's": 0.941, "quanta_with_the_chemical_potential_shifted_by_eV": {"-0.2": 31.8, "-0.1": 32.1, "+0.1": 33.6, "+0.2": 34.6}, "conductivity_over_the_bulk's_if_all_states_had_one_lifetime": 0.91}}, "density_of_states_at_the_chemical_potential_per_eV_and_atom_of_the_conductor": 0.296, "the_bulk's_density_of_states": 0.3}}, "agreement_on_the_conductance_per_area": {"[011]": {"range_across_methods_as_percent_of_their_mean": 3, "it_is": "within 3% of the bulk's in at least one method"}, "[001]": {"range_across_methods_as_percent_of_their_mean": 1, "it_is": "within 3% of the bulk's in at least one method"}}, "inside_the_film": {"about": "In r²SCAN. The shares of the conductance along [011] weigh each state by its projections on the atoms' spheres, which favour d orbitals.", "layers": 15, "spacings_of_the_top_layers_in_the_bulk_and_here_A": [[2.064, 2.022], [2.064, 2.057], [2.064, 2.057]], "percent_of_the_conductance_by_layer_from_the_top": [["Au", 6.2], ["Au", 6.3], ["Au", 6.8], ["Au", 6.8], ["Au", 6.8], ["Au", 6.8], ["Au", 6.8], ["Au", 6.8], ["Au", 6.8], ["Au", 6.8], ["Au", 6.8], ["Au", 6.8], ["Au", 6.8], ["Au", 6.3], ["Au", 6.2]], "surface_states": {"about": "States with over three quarters of their weight within 5 Å of the outermost atoms. We haven't tested which of them are topological.", "percent_of_the_conductance": 0, "percent_of_the_atoms_that_lie_there": 40}}, "structure_in_r²SCAN": {"repeat_A": [[2.9184, 0.0, 0.0], [0.0, 2.9184, 0.0]], "currents'_directions": {"[011]": [1.0, 0.0, 0.0], "[001]": [0.707, 0.707, 0.0]}, "atoms_A": [["Au", 0.0, 0.0, 7.582], ["Au", 1.459, 1.459, 9.604], ["Au", 0.0, 0.0, 11.661], ["Au", 1.459, 1.459, 13.718], ["Au", 0.0, 0.0, 15.777], ["Au", 1.459, 1.459, 17.835], ["Au", 0.0, 0.0, 19.892], ["Au", 1.459, 1.459, 21.95], ["Au", 0.0, 0.0, 24.008], ["Au", 1.459, 1.459, 26.065], ["Au", 0.0, 0.0, 28.123], ["Au", 1.459, 1.459, 30.182], ["Au", 0.0, 0.0, 32.239], ["Au", 1.459, 1.459, 34.296], ["Au", 0.0, 0.0, 36.318]]}, "run_times": ["r²SCAN relaxation of a bulk crystal, in VASP, 2 runs (1 atoms): 11 to 29 s each on 16 vCPUs (AMD EPYC, Intel Xeon).", "r²SCAN bands of a bulk crystal, in VASP (1 atoms): 140 s on 16 vCPUs (AMD EPYC).", "PBEsol relaxation of a bulk crystal, in VASP, 2 runs (1 atoms): 5 to 12 s each on 16 vCPUs (AMD EPYC).", "PBEsol bands of a bulk crystal, in VASP (1 atoms): 50 s on 16 vCPUs (AMD EPYC).", "RPBE relaxation of a bulk crystal, in VASP, 2 runs (1 atoms): 8 to 11 s each on 16 vCPUs (AMD EPYC).", "RPBE bands of a bulk crystal, in VASP (1 atoms): 76 s on 16 vCPUs (Intel Xeon).", "PBEsol bands with spin–orbit coupling of a bulk crystal, in VASP (1 atoms): 169 s on 16 vCPUs (Intel Xeon).", "PBEsol relaxation of a film, in VASP, 2 runs (15 atoms): 1,205 to 2,956 s each on 16 vCPUs (AMD EPYC).", "r²SCAN relaxation of a film, in VASP (15 atoms): 2,423 s on 16 vCPUs (AMD EPYC).", "r²SCAN single point of a film, in VASP, 2 runs (15 atoms): 738 to 991 s each on 16 vCPUs (AMD EPYC, Intel Xeon).", "r²SCAN bands of a film, in VASP (15 atoms): 2,106 s on 16 vCPUs (Intel Xeon).", "r²SCAN single point of a bulk crystal, in VASP (1 atoms): 230 s on 16 vCPUs (AMD EPYC).", "PBEsol bands of a film, in VASP (15 atoms): 1,192 s on 16 vCPUs (AMD EPYC).", "PBEsol single point of a bulk crystal, in VASP (1 atoms): 32 s on 16 vCPUs (Intel Xeon).", "RPBE bands of a film, in VASP (15 atoms): 1,095 s on 16 vCPUs (AMD EPYC).", "RPBE single point of a bulk crystal, in VASP (1 atoms): 64 s on 16 vCPUs (Intel Xeon).", "PBEsol bands with spin–orbit coupling of a film, in VASP (15 atoms): 2,603 s on 16 vCPUs (AMD EPYC)."]}